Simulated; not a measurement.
{"material": "amorphous Hf₇₅Y₂₀Si₅ oxynitride with 35% N", "family": "amorphous high-κ oxides", "design": {"base": "Hf", "second": "Y", "second_percent": 20, "third": "Si", "third_percent": 5, "fourth": null, "fourth_percent": 0, "nitrogen": 35}, "nominal_atomic_percent": {"Hf": 28.66, "N": 21.63, "O": 40.16, "Si": 1.91, "Y": 7.64}, "method": "The learned potential PET-MAD-S 1.6 cooled 6 melts of about 100 atoms (starting temperature 4400 to 4500 K) at 97 to 300 K/ps, with its pressure corrected to DFT's, to 45% of their starting temperature, and then to 300 K in a few ps. r²SCAN+rVV10 then relaxed each glass's atoms and volume at 0 K. Springs kept the hot anions from pairing. So fast a quench leaves more disorder than a real glass has, and the composition may really crystallise or unmix. VASP then calculated the cells in r²SCAN+rVV10 at one k-point, without spin. A cell counts as relaxed if no force is over 0.15 eV/Å. A learned potential proposes how the ions follow a strain or a field, and directions in which it slides are pinned. That can leave one cell's modulus a fifth too high. The moduli are Voigt's averages, an upper bound. Neighbours are counted within 1.32 times the cation's usual distance to its three nearest anions, and their means are over the cations. The mean bond length averages each kind of bond's median. The formation energy is from the elements' crystals and molecules, whose runs had their own cutoff and k-meshes, with no correction. The electrons' responses are plain r²SCAN's. The spectrum is of independent electrons on a finer mesh, with the empty bands raised by HSE06's shift. Tauc's line is fitted where α is 30,000 to 200,000 per cm, and no gap is given where it ends well below the cells' lowest transitions. The index is at 633 nm, from ε∞ in a finite field, with that spectrum's dispersion.", "check_against_measurements": {"summary": "Against measurements on dense films and bulk glasses of oxides and oxynitrides, this method's mean error, and its root-mean-square error in a change, were: density 1% low and 5% (45 cases); Young's modulus 18% low and 21% (29 cases); index 1% high and 3% (34 cases); dielectric constant κ 3% low and 37% (76 cases); Tauc gap 13% low and 23% (31 cases, and 1 with no value). Over amorphous materials of all sorts, they were 1% high and 2% for 50 bond lengths, and 1% high and 13% for 53 coordination numbers. No formation energy or thermal conductivity was compared.", "properties": {"density": {"bar": "met", "least_change_taken_as_resolved": "12%"}, "Young's modulus": {"bar": "missed, with an error in a change of 21% (23% among films), against a bar of 11% and 64% for predicting no change", "least_change_taken_as_resolved": "26%"}, "refractive index": {"bar": "missed, with an error in a change of 4.1% among films, against a bar of 3.5% and 19% for predicting no change", "least_change_taken_as_resolved": "7%"}, "dielectric constant κ": {"bar": "missed, with an error in a change of 37% (45% among films), against a bar of 15% and 90% for predicting no change", "least_change_taken_as_resolved": "57%"}, "Tauc gap": {"bar": "missed, with an error in a change of 23%, against a bar of 9% and 39% for predicting no change", "least_change_taken_as_resolved": "26%"}, "mean bond length": {"bar": "missed, with an error in a change of 2.7% among films, against a bar of 2% and 22% for predicting no change", "least_change_taken_as_resolved": "4%"}, "mean coordination number": {"bar": "missed, with an error in a change of 13% (15% among films), against a bar of 10% and 69% for predicting no change", "least_change_taken_as_resolved": "17%"}}}, "density_g_per_cm3": {"mean": 8.592, "standard_error": 0.081, "cells": 6}, "youngs_modulus_gpa": {"mean": 146.14, "standard_error": 7.935, "cells": 6}, "refractive_index": {"mean": 2.303, "standard_error": 0.01, "cells": 4}, "static_dielectric_constant": {"mean": 23.047, "standard_error": 0.816, "cells": 4}, "tauc_gap_ev": {"mean": 3.486, "standard_error": 0.073, "cells": 4}, "mean_coordination": {"mean": 5.943, "standard_error": 0.083, "cells": 6}, "mean_bond_length_angstrom": {"mean": 2.155, "standard_error": 0.006, "cells": 6}, "formation_energy_ev_per_atom": {"mean": -2.974, "standard_error": 0.011, "cells": 6}, "reuss_lower_bound_on_youngs_modulus_gpa": 134.14, "neighbours": {"Hf": {"N": {"number": 2.366, "median_distance_angstrom": 2.138}, "O": {"number": 3.61, "median_distance_angstrom": 2.119}}, "N": {"Hf": {"number": 3.131, "median_distance_angstrom": 2.138}, "Si": {"number": 0.208, "median_distance_angstrom": 1.71}, "Y": {"number": 0.662, "median_distance_angstrom": 2.373}}, "O": {"Hf": {"number": 2.566, "median_distance_angstrom": 2.119}, "Si": {"number": 0.087, "median_distance_angstrom": 1.659}, "Y": {"number": 0.847, "median_distance_angstrom": 2.313}}, "Si": {"N": {"number": 2.25, "median_distance_angstrom": 1.71}, "O": {"number": 1.75, "median_distance_angstrom": 1.659}}, "Y": {"N": {"number": 1.87, "median_distance_angstrom": 2.373}, "O": {"number": 4.457, "median_distance_angstrom": 2.313}}}, "spectrum": {"note": "Near and below the gap it includes the defect states that so fast a quench leaves.", "photon_energy_ev": [2.5, 3.0, 3.5, 4.0, 4.5, 5.0, 5.5, 6.0, 6.5], "epsilon_2": [0.0, 0.0, 0.022, 0.359, 1.285, 2.327, 3.481, 4.192, 4.763]}, "notes_on_the_results": {"remarks": ["2 of the 6 melts showed Bragg peaks at first, and ended amorphous only when cooled again, faster.", "HSE06's highest filled and lowest empty levels at Γ, which may be a defect's, lie 3.61, 3.35, 3.48, 3.75 eV apart in the cells. It puts the six levels on each side of the gap 0.84 eV further apart, on average, than r²SCAN does.", "Tauc's line is fitted to the cells' mean r²SCAN spectrum of independent electrons, raised by that much, where α is 30,000 to 200,000 cm⁻¹. α first reaches 10,000 cm⁻¹ at 3.75 eV and 100,000 cm⁻¹ at 4.50 eV.", "The cells' own indices are 2.314, 2.274, 2.321, 2.305, and those cells' mean density is 8.645 g/cm³."]}, "run_times": ["melt and quench on the learned potential PET-MAD-S 1.6 (with VASP's single points, to correct its pressure), 6 runs (97 to 102 atoms): 7,906 to 17,870 s each on 4 vCPUs (AMD EPYC).", "r²SCAN+rVV10 relaxation in VASP, 6 runs (97 to 102 atoms): 402 to 1,703 s each on 16 vCPUs (AMD EPYC, Intel Xeon).", "r²SCAN response to a field in VASP, 4 runs (97 to 102 atoms): 1,868 to 3,359 s each on 16 vCPUs (AMD EPYC, Intel Xeon).", "r²SCAN+rVV10 force constants in VASP, 4 runs (97 to 102 atoms): 589 to 887 s each on 16 vCPUs (AMD EPYC, Intel Xeon).", "r²SCAN+rVV10 elastic constants in VASP, 6 runs (97 to 102 atoms): 1,037 to 1,688 s each on 16 vCPUs (AMD EPYC).", "HSE06 levels in VASP, 4 runs (97 to 102 atoms): 201 to 364 s each on 16 vCPUs (AMD EPYC, Intel Xeon).", "r²SCAN optical spectrum in VASP, 4 runs (97 to 102 atoms): 549 to 842 s each on 16 vCPUs (AMD EPYC, Intel Xeon)."]}